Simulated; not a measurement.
{"formula": "NbRuB", "space_group": "Pmma", "property": "orbital make-up of the electronic states", "method": {"name": "r²SCAN, with Löwdin's projections of the states", "program": "our DFT code", "known_error": "In our tests on 61 crystals, our DFT code and VASP agreed within 0.05 eV on a centre and 1 point on a share nine times in ten, but another choice of orbitals often changes a share by 10 to 60% of itself, and typically moves a centre by 0.1 eV, or by 0.3 for an early metal's d and 0.7 for a metal's p."}, "notes": ["Our DFT code projects the states on free atoms' orbitals, made orthogonal by Löwdin's method, and our own script averages over energy, so counts and shares are approximate.", "A shell's centre is the mean energy of the middle 80% of its filled states, over all its element's atoms, and its marks are the means around their 10% and 90% points. Its count includes its share of the bonds, so a formally empty shell has one too.", "Energies are from the Fermi level, and states are counted down to −12 eV, or −17 for Nb 4d and B 2p. A shell may have gaps between its marks, so its centre is a mean and needn't be a level. Weight in a distant band can pull a mark far out, and the centre too.", "Densities of states are of both spins, and are converged to about 5%, except beside narrow peaks and in dips. Those at the Fermi level are averaged over about 0.1 eV, so beside a steep edge they take in its tail.", "The rest of the states lies in shells that aren't named, such as most elements' outer s, or in no orbital, as between the atoms. Most metals' empty p shells aren't projected on, so their neighbours' counts and shares take in part of that weight."], "caution": "The crystal's structure or ground state is in some doubt; see the notes after the results.", "structure": {"cell": {"a": 10.908, "b": 3.149, "c": 6.369}, "sites": [["Nb", "2e", 0.25, 0, 0.1434], ["Nb", "4i", 0.0439, 0, 0.7771], ["Ru", "2f", 0.25, 0.5, 0.7966], ["Ru", "4j", 0.1254, 0.5, 0.4273], ["B", "2e", 0.25, 0, 0.5491], ["B", "4j", 0.0826, 0.5, 0.0493]], "relaxed_in": "r²SCAN", "starting_structure": "a calculated one from the Materials Project"}, "values": {"filled_shells": {"Nb 4d": {"electrons_per_atom": 4.0, "centre_eV": -3.59, "lower_mark_eV": -7.1, "upper_mark_eV": -1.1}, "Ru 4d": {"electrons_per_atom": 7.2, "centre_eV": -3.59, "lower_mark_eV": -6.1, "upper_mark_eV": -1.5}, "B 2p": {"electrons_per_atom": 2.5, "centre_eV": -4.47, "lower_mark_eV": -7.0, "upper_mark_eV": -1.8}}, "states_at_the_fermi_level_per_eV_per_atom": 0.52, "mean_states_per_eV_per_atom_in_ranges_from_the_fermi_level": {"−1.5 to 0 eV": 0.3, "−0.3 to 0 eV": 0.43, "0 to 0.3 eV": 0.69, "0 to 1.5 eV": 0.74}, "shares_at_the_fermi_level_percent": {"Nb 4d": 47, "Ru 4d": 42, "B 2p": 7, "the rest": 4}, "states_at_the_fermi_level_per_eV_per_atom_of_its_element": {"Nb 4d": 0.73, "Ru 4d": 0.65, "B 2p": 0.11}}, "ground_state": {"method": "r²SCAN", "program": "our DFT code", "energy_above_hull_meV_per_atom": 9, "magnetic_order": "none"}, "notes_on_the_results": {"notes": ["Within 1.5 eV of the Fermi level the density of states, per eV and atom and averaged over about 0.1 eV, is highest (1.05) at +1.25 eV. Within 1.5 eV of the Fermi level it is lowest (0.14) at −0.50 eV.", "The remaining notes are on the crystal's structure and ground state.", "Learned potentials relaxed some other structures of this formula and put them higher, and DFT didn't calculate them, so one may still be lower."]}, "run_times": {"this_property": ["Our DFT code, r²SCAN single point with density of states (18 atoms, 264 k-points, 1,386-point k-mesh for the density of states): 37 s on 16 vCPUs (AMD EPYC)."]}}